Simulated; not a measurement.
{"material": "amorphous SiO₂/largely crystalline HfO₂ with an oxide layer of 75% Ti and 25% Bi", "family": "dipole layers between amorphous silica and largely crystalline hafnia", "design": {"dopant": "Ti", "codopant": "Bi", "share": 25}, "added_cations_1e14_per_cm2": {"Bi": 1.81, "Ti": 5.44}, "method": "Learned potentials made this structure. NEP89 quenched the two films, and PET-MAD relaxed them, and then, with every mass set to 25 u, melted the middle of the stack at 5000 K, held it at 3200 K for 4.5 ps, cooled it to 1400 K in 9 ps and then to 100 K, and relaxed it. r²SCAN at 500 eV (PAW, Γ point, dipole correction) then relaxed it for up to 12 steps, towards 0.12 eV/Å. Atoms tagged 0 stayed where the potentials put them, and those tagged 2 moved as one body. The undoped stacks' and crystalline oxides' values were calculated beforehand in the DFT code, with the same PAW files. A threshold shift is the vacuum step of a blank, which is the same stack with a layer of HfO₂, less this stack's.", "check_against_measurements": "This method missed its check: for six elements, differences between mean shifts were 0.32 V off, where 0.25 was allowed and predicting no change gives 0.44. That supports a large change's direction, and not its size. The other quantities are unchecked. No measured shift was compared for Bi. Measured with Ti alone, in other stacks: about +0.25 V for 1 nm of its oxide (Maeng et al., Applied Physics Letters 96, 082905, 2010).", "limits": "There is no silicon channel, gate metal or fixed charge, and the layer was put at the interface by hand. The potentials have no explicit long-range electrostatics. PET-MAD's energies favour large dipoles more than r²SCAN's do, so it probably exaggerates differences between layers. The slab's free faces can set its gap. The melt's height is fixed by an assumed volume for each oxide, which the added thickness mostly repeats.", "note": "This is one small glass. Its step scatters from glass to glass by 0.6 to 1.2 V, depending on the layer, so only the mean of many is a prediction. A state's shares are as the DFT code divides it among the atoms, and another division would give other shares.", "zero_of_the_shifts": "The blank only adds HfO₂ to HfO₂, which should shift nothing, yet its vacuum step lies 0.26 ± 0.05 V from that of the stack with no layer, for an unknown cause. So the zero of these shifts is unsure by about that much, and those from the blank were mostly more negative than the measured ones.", "threshold_shift_of_all_cells_V": {"mean": -0.28, "standard_error": 0.057, "cells": 126, "mean_from_the_stack_with_no_layer": -0.018}, "r2SCAN": {"vacuum_step_hafnia_less_silica_eV": -0.444, "slab_gap_eV": 3.208, "highest_filled_state_shares": {"O": 0.95, "Si": 0.0, "Hf": 0.04, "Ti": 0.0, "Bi": 0.01}, "lowest_empty_state_shares": {"O": 0.22, "Si": 0.02, "Hf": 0.0, "Ti": 0.71, "Bi": 0.04}, "threshold_shift_V": -0.939, "largest_force_left_eV_per_angstrom": 0.119, "dopants": {"Bi": {"effective_coordination_number": 3.56, "oxygen_bond_angstrom": 2.199, "share_of_its_oxygens_on_Si": 0.0, "share_of_its_oxygens_on_Hf": 0.57}, "Ti": {"effective_coordination_number": 3.88, "oxygen_bond_angstrom": 1.848, "share_of_its_oxygens_on_Si": 0.24, "share_of_its_oxygens_on_Hf": 0.64}}, "Si_O_Si_bridges": 45, "oxygens_on_one_Si": 6, "O_O_bonds": 0}, "structure_from_the_learned_potentials": {"cell_angstrom": [10.5, 10.5, 29.0], "elements": "O O O O O O O O Si O Si O O O Si O Si O O Si O Si O O Si Si Si O O O Si O O O Si O Si O O O Si O O O O O O O O Si Si Si Si O Si O O O O Si O O Si O Si O Si O O O Si Si Hf O O Hf Hf O O O O Hf O O O O O Hf O Hf O O O O Hf O O Hf O Hf O Hf O O O O O O Hf O O O O Hf Hf Hf O Hf O O Hf O O O Hf O Hf O O O Hf Hf O O Hf O Hf O O O Hf O Hf O O Ti Ti Ti Bi O O O O O O O O Ti Bi O Ti O O O O O Ti", "tags": "00101010110110110010100000011110010101010110100010100010111100111010101121212222121221211112112121121212221122221211212211212212212211211112121111111111111111111111111", "positions_angstrom": [[5.346, 7.885, 5.486], [6.791, 5.822, 5.887], [6.019, 0.257, 10.014], [0.037, 2.566, 6.702], [6.417, 6.418, 11.782], [3.437, 4.273, 8.121], [9.255, 5.988, 12.722], [1.665, 0.792, 5.734], [3.769, 9.01, 11.188], [7.604, 2.147, 10.333], [1.586, 2.216, 6.496], [7.033, 4.923, 9.622], [0.154, 8.935, 10.947], [2.336, 8.826, 7.233], [7.536, 0.697, 9.546], [1.735, 3.26, 9.979], [7.77, 0.373, 6.335], [4.191, 5.452, 5.863], [7.045, 4.012, 12.089], [1.474, 7.513, 7.709], [5.494, 1.94, 11.953], [8.383, 5.905, 6.156], [7.542, 0.557, 7.93], [5.347, 9.317, 7.683], [9.937, 8.491, 5.946], [5.214, 8.133, 8.797], [2.143, 9.734, 5.872], [0.114, 3.769, 11.963], [5.088, 8.673, 12.042], [3.93, 8.412, 9.696], [9.989, 10.364, 11.328], [5.153, 6.782, 7.882], [8.458, 3.424, 8.022], [2.458, 2.609, 12.352], [2.932, 2.97, 8.936], [3.648, 0.13, 11.14], [5.375, 6.476, 6.285], [7.654, 8.491, 12.341], [8.534, 5.994, 7.782], [2.459, 8.312, 11.761], [9.028, 3.075, 6.524], [0.262, 7.356, 16.553], [9.583, 5.104, 10.056], [8.937, 9.77, 6.036], [0.906, 6.31, 11.511], [9.098, 7.178, 5.41], [3.725, 9.862, 5.43], [1.899, 6.135, 6.929], [8.741, 10.402, 10.261], [8.52, 4.809, 8.892], [6.443, 7.989, 11.442], [2.922, 4.879, 6.69], [5.168, 9.394, 6.054], [10.449, 7.977, 7.401], [9.19, 1.087, 13.903], [0.84, 8.941, 5.167], [6.488, 8.1, 9.814], [0.432, 1.201, 11.122], [0.025, 1.951, 14.154], [1.156, 2.652, 11.397], [6.382, 10.398, 5.621], [2.355, 1.893, 7.883], [1.232, 7.734, 10.848], [4.2, 2.23, 9.651], [7.134, 2.441, 11.864], [8.192, 1.866, 5.827], [4.808, 1.129, 10.638], [2.261, 3.598, 5.898], [1.564, 7.369, 9.307], [8.988, 4.465, 5.672], [10.156, 5.278, 11.59], [6.263, 5.002, 11.041], [3.931, 2.328, 23.408], [1.495, 0.524, 20.143], [2.642, 4.081, 23.778], [7.62, 5.233, 16.31], [1.266, 4.08, 22.308], [0.144, 9.33, 22.011], [7.923, 5.823, 21.817], [7.918, 9.325, 21.816], [4.099, 4.338, 13.937], [3.928, 9.328, 23.408], [6.573, 9.395, 18.337], [5.397, 5.829, 22.01], [5.082, 7.578, 23.829], [6.735, 4.111, 20.071], [2.67, 9.328, 21.825], [5.405, 4.016, 18.452], [7.202, 6.075, 14.597], [0.186, 4.014, 18.368], [6.826, 2.177, 18.29], [7.888, 7.577, 23.769], [4.008, 0.516, 20.037], [1.397, 5.842, 18.188], [1.265, 7.581, 22.309], [9.331, 7.54, 19.381], [2.637, 0.578, 23.779], [2.799, 9.348, 19.656], [1.572, 7.525, 20.137], [3.934, 5.828, 23.406], [6.75, 0.583, 20.222], [6.517, 4.079, 22.303], [6.329, 3.724, 16.532], [10.328, 7.581, 23.833], [5.084, 4.078, 23.83], [2.64, 7.581, 23.781], [9.006, 9.672, 17.773], [1.49, 4.149, 20.097], [9.176, 9.328, 23.4], [2.674, 5.832, 21.824], [0.146, 2.33, 22.012], [5.392, 9.33, 22.013], [4.256, 2.325, 18.213], [9.178, 2.329, 23.401], [5.433, 0.604, 18.578], [0.147, 0.537, 18.391], [5.08, 0.579, 23.832], [2.857, 2.314, 19.733], [7.886, 0.581, 23.765], [10.327, 0.579, 23.829], [7.509, 9.448, 16.389], [6.016, 0.523, 16.371], [7.889, 4.081, 23.778], [4.003, 7.644, 19.296], [6.51, 0.58, 22.3], [7.92, 2.337, 21.817], [8.026, 9.274, 19.682], [0.149, 5.831, 22.016], [10.331, 4.077, 23.831], [4.079, 5.498, 17.869], [1.263, 0.58, 22.307], [9.178, 5.827, 23.403], [1.326, 2.277, 18.402], [5.985, 8.05, 16.336], [6.512, 7.58, 22.299], [1.21, 9.25, 18.328], [2.888, 5.811, 19.673], [9.104, 5.354, 17.758], [6.958, 7.535, 20.236], [2.672, 2.326, 21.826], [8.016, 5.842, 19.602], [5.394, 2.33, 22.012], [8.2, 2.296, 19.776], [9.288, 4.041, 19.903], [3.316, 7.533, 16.458], [7.764, 2.281, 16.504], [1.215, 2.102, 15.598], [0.37, 7.588, 18.339], [4.023, 10.25, 15.685], [0.552, 0.72, 16.43], [4.706, 4.576, 11.084], [3.865, 9.91, 17.771], [8.487, 8.339, 15.004], [9.27, 0.563, 19.924], [9.598, 10.348, 12.909], [8.373, 0.765, 15.325], [9.264, 2.296, 17.883], [8.175, 7.214, 13.632], [1.808, 6.036, 15.934], [8.016, 1.816, 13.014], [4.072, 3.521, 12.53], [4.004, 4.103, 20.0], [2.949, 1.536, 15.404], [8.6, 3.555, 15.668], [6.594, 5.872, 18.047], [0.96, 3.859, 16.358], [4.746, 7.336, 17.517]]}, "structure_after_r2SCAN": {"cell_angstrom": [10.5, 10.5, 29.0], "elements": "O O O O O O O O Si O Si O O O Si O Si O O Si O Si O O Si Si Si O O O Si O O O Si O Si O O O Si O O O O O O O O Si Si Si Si O Si O O O O Si O O Si O Si O Si O O O Si Si Hf O O Hf Hf O O O O Hf O O O O O Hf O Hf O O O O Hf O O Hf O Hf O Hf O O O O O O Hf O O O O Hf Hf Hf O Hf O O Hf O O O Hf O Hf O O O Hf Hf O O Hf O Hf O O O Hf O Hf O O Ti Ti Ti Bi O O O O O O O O Ti Bi O Ti O O O O O Ti", "tags": "00101010110110110010100000011110010101010110100010100010111100111010101121212222121221211112112121121212221122221211212211212212212211211112121111111111111111111111111", "positions_angstrom": [[5.346, 7.885, 5.486], [6.791, 5.822, 5.887], [6.013, 0.211, 9.991], [0.037, 2.566, 6.702], [6.392, 6.346, 11.842], [3.437, 4.273, 8.121], [9.239, 5.859, 12.48], [1.665, 0.792, 5.734], [3.74, 8.987, 11.172], [7.62, 2.09, 10.318], [1.586, 2.216, 6.496], [7.085, 4.92, 9.694], [0.153, 8.792, 10.745], [2.336, 8.826, 7.233], [7.533, 0.651, 9.533], [1.745, 3.226, 9.984], [7.77, 0.373, 6.335], [4.191, 5.452, 5.863], [7.084, 3.906, 12.113], [1.474, 7.513, 7.709], [5.526, 1.859, 11.948], [8.383, 5.905, 6.156], [7.542, 0.557, 7.93], [5.347, 9.317, 7.683], [9.937, 8.491, 5.946], [5.214, 8.133, 8.797], [2.143, 9.734, 5.872], [0.12, 3.636, 11.915], [5.024, 8.594, 12.052], [3.917, 8.424, 9.672], [10.028, 10.222, 11.17], [5.153, 6.782, 7.882], [8.458, 3.424, 8.022], [2.478, 2.487, 12.308], [2.932, 2.97, 8.936], [3.65, 0.105, 11.137], [5.375, 6.476, 6.285], [7.59, 8.419, 12.387], [8.534, 5.994, 7.782], [2.426, 8.28, 11.724], [9.028, 3.075, 6.524], [0.54, 6.791, 16.288], [9.711, 5.012, 9.932], [8.937, 9.77, 6.036], [0.996, 6.18, 11.466], [9.098, 7.178, 5.41], [3.725, 9.862, 5.43], [1.899, 6.135, 6.929], [8.747, 10.314, 10.162], [8.52, 4.809, 8.892], [6.395, 7.927, 11.476], [2.922, 4.879, 6.69], [5.168, 9.394, 6.054], [10.449, 7.977, 7.401], [9.295, 0.826, 13.74], [0.84, 8.941, 5.167], [6.455, 8.043, 9.848], [0.475, 1.071, 10.998], [0.176, 1.62, 13.939], [1.167, 2.52, 11.357], [6.382, 10.398, 5.621], [2.355, 1.893, 7.883], [1.257, 7.62, 10.798], [4.201, 2.208, 9.65], [7.176, 2.337, 11.865], [8.192, 1.866, 5.827], [4.814, 1.094, 10.622], [2.261, 3.598, 5.898], [1.635, 7.256, 9.274], [8.988, 4.465, 5.672], [10.241, 5.146, 11.47], [6.292, 4.918, 11.103], [4.178, 1.768, 23.131], [1.732, -0.034, 19.856], [2.889, 3.522, 23.501], [7.841, 4.78, 16.073], [1.512, 3.52, 22.032], [0.39, 8.771, 21.735], [8.17, 5.264, 21.541], [8.164, 8.765, 21.54], [4.003, 4.24, 13.953], [4.175, 8.768, 23.132], [6.722, 8.826, 18.089], [5.643, 5.269, 21.734], [5.329, 7.018, 23.552], [6.975, 3.567, 19.779], [2.916, 8.769, 21.549], [5.618, 3.472, 18.188], [7.31, 5.628, 14.406], [0.419, 3.471, 18.13], [7.035, 1.624, 18.01], [8.134, 7.017, 23.493], [4.243, -0.026, 19.797], [1.638, 5.273, 17.936], [1.512, 7.021, 22.033], [9.541, 7.032, 19.066], [2.884, 0.019, 23.503], [3.011, 8.799, 19.382], [1.811, 6.97, 19.859], [4.18, 5.268, 23.129], [6.986, 0.038, 19.934], [6.764, 3.52, 22.026], [6.57, 3.244, 16.277], [10.575, 7.021, 23.556], [5.331, 3.519, 23.554], [2.886, 7.022, 23.505], [9.145, 9.233, 17.514], [1.736, 3.586, 19.827], [9.423, 8.768, 23.124], [2.92, 5.272, 21.548], [0.393, 1.771, 21.735], [5.639, 8.771, 21.736], [4.465, 1.79, 17.946], [9.425, 1.77, 23.125], [5.619, 0.069, 18.318], [0.361, -0.019, 18.114], [5.326, 0.02, 23.556], [3.075, 1.76, 19.466], [8.133, 0.021, 23.489], [10.573, 0.02, 23.553], [7.631, 8.986, 16.168], [6.085, -0.062, 16.09], [8.136, 3.522, 23.502], [4.242, 7.088, 19.035], [6.756, 0.02, 22.024], [8.167, 1.778, 21.541], [8.228, 8.748, 19.409], [0.396, 5.272, 21.74], [10.578, 3.518, 23.555], [4.283, 4.935, 17.58], [1.51, 0.02, 22.031], [9.425, 5.268, 23.127], [1.54, 1.72, 18.135], [6.188, 7.538, 16.046], [6.759, 7.02, 22.023], [1.393, 8.695, 18.067], [3.129, 5.263, 19.414], [9.326, 4.836, 17.529], [7.195, 6.988, 19.96], [2.918, 1.766, 21.549], [8.246, 5.311, 19.345], [5.64, 1.771, 21.736], [8.424, 1.756, 19.508], [9.531, 3.495, 19.661], [3.578, 7.02, 16.253], [8.017, 1.859, 16.292], [1.437, 1.59, 15.353], [0.604, 7.009, 18.06], [4.135, 9.658, 15.446], [0.754, 0.186, 16.136], [4.742, 4.468, 11.135], [3.991, 9.426, 17.54], [8.702, 7.884, 14.853], [9.516, 0.043, 19.665], [9.64, 10.106, 12.728], [8.51, 0.371, 15.122], [9.49, 1.805, 17.624], [8.123, 6.922, 13.482], [2.137, 5.44, 15.715], [8.097, 1.639, 12.936], [4.074, 3.4, 12.543], [4.247, 3.56, 19.738], [3.15, 1.013, 15.069], [8.846, 3.13, 15.426], [6.792, 5.38, 17.789], [1.214, 3.322, 16.126], [5.019, 6.768, 17.285]]}, "run_times": ["melt and quench of 2 cells with the learned potential PET-MAD, 64 runs (167 atoms): 2,158 to 6,281 s each on 4 vCPUs (AMD EPYC, Intel Xeon).", "r²SCAN relaxation, 128 runs (167 atoms): 103 to 1,185 s each on 16 vCPUs (AMD EPYC, Intel Xeon).", "HSE06 single point, 4 runs (167 atoms): 488 to 725 s each on 16 vCPUs (AMD EPYC, Intel Xeon)."]}